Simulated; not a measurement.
{"title": "The residual resistivity of Al (fcc) with Br on sites of Al, 2.9 for each 100 of all its sites", "composition, at.%": {"Al": 97.1, "Br": 2.9}, "the perfect crystal": "Al (fcc), Fm-3m (225)", "series": ["The residual resistivity of Al (fcc) with Br on sites of Al", "The residual resistivity of Al (fcc) with defects, about 3 for each 100 of all the crystal's sites", "The residual resistivity of metals with Br on sites of the host, about 3 for each 100 of all the crystal's sites"], "method": "The Kubo–Greenwood formula, summed by our own script on the levels and velocities of plane-wave PAW DFT in VASP 6.6.1, in r²SCAN, PBEsol and LDA, all on structures that PBEsol relaxed at 400 eV on 2×2×2 k-points. Each method has one self-consistent run on each cell, on 8 other inequivalent k-points, at 400 eV, with a Gaussian smearing of 0.1 eV and the PBE PAW datasets Al and Br. The runs have no spin, and no moments were tried. A periodic cell conducts perfectly by itself, so each one's conductivity, as a mean over directions, was summed with an added scattering rate η of 0.1 to 0.5 eV (a Lorentzian's half width), and fitted to 1/(ρ + aη) + cη. The result is the cells' mean ρ, and the extrapolation is our own. The atoms are at rest, so it leaves out phonons, as well as grain boundaries, surfaces, spin–orbit coupling and localisation beyond the cell.", "structures found by": "Three supercells of different shapes each had 208 Al sites. In each, 6 random Al atoms were replaced by Br. Each cell was shaken and relaxed on the learned potential PET-MAD, and PBEsol then relaxed its atoms and its cell. The disorder is frozen in, and wasn't annealed. We didn't calculate whether the crystal would hold so much, or would hold it in this form, so a real film may instead have other defects, clusters or a second phase.", "our tests": "We compared about 680 of our results with about 3 defects for each 100 sites, in PBEsol, with the dilute limit by another method and program, which they needn't match exactly. In hosts with ample carriers, about 530 defects with no spin gave a median of 0.99 times that limit, with four fifths between 0.78 and 1.22 times, and all between 0.3 and 2.5. Another 70 weak scatterers, whose limit is under 5 µΩ·cm, gave 0.8 to 2.3 times, and 34 that were run with spin 0.2 to 1.9. In semimetals and other hosts with few carriers, 46 gave 0.1 to 3.3 times. That leaves out the cases that we call unresolved and ten whose guests lay in another place, and no larger amount was compared. The functionals share these errors, so their spread is no bound on them.", "lab check": "This method narrowly passed its lab check on crystals. r²SCAN (or PBEsol, for three with moments) was off by a factor of 1.32 on average, where our limit for passing is 1.35, against the measured residual resistivities of 21 crystals with 2 to 26% of vacancies or solutes. It gave 0.6 to 1.3 times the measured value, but 3.5 times for one nitride whose perfect crystal is unstable. It put in the right order all ten pairs that differ only in amount, and whose measured values differ by over 20%. None had interstitials or exchanged atoms, and none was of NiAl, TiN, Ru, Mo, Rh or Ir.", "doubts": ["Some of these results are doubtful; see the notes after them."], "results": {"r²SCAN": {"the residual resistivity, in µΩ·cm": 12.1, "the same from each cell alone, µΩ·cm": [12.3, 12.4, 11.7], "the same from η of 0.2 to 0.6 eV, µΩ·cm": 12.6, "the same for the perfect crystal, which should give zero, µΩ·cm": 0.0, "states at the Fermi level, per eV and atom": 0.38, "the perfect crystal's states there": 0.41}, "PBEsol": {"the residual resistivity, in µΩ·cm": 10.6, "the same from each cell alone, µΩ·cm": [11.0, 10.7, 10.0], "the same from η of 0.2 to 0.6 eV, µΩ·cm": 11.1, "the same for the perfect crystal, which should give zero, µΩ·cm": 0.1, "states at the Fermi level, per eV and atom": 0.41, "the perfect crystal's states there": 0.43}, "LDA": {"the residual resistivity, in µΩ·cm": 10.2, "the same from each cell alone, µΩ·cm": [10.7, 10.4, 9.6], "the same from η of 0.2 to 0.6 eV, µΩ·cm": 10.7, "the same for the perfect crystal, which should give zero, µΩ·cm": 0.1, "states at the Fermi level, per eV and atom": 0.41, "the perfect crystal's states there": 0.42}}, "the methods' range, as % of their mean": 17, "the resistivity over the number of defects for each 100 of all the sites, µΩ·cm": {"r²SCAN": 4.2, "PBEsol": 3.7, "LDA": 3.5}, "each element's rough share of the states at the Fermi level within the atoms' spheres, in r²SCAN, %": {"Al": 95, "Br": 5}, "the relaxed cells, in PBEsol": {"density, g/cm³": 2.84, "the perfect crystal's density, g/cm³": 2.76, "swelling over the perfect crystal with as many sites, % by volume (unsure by 0.5 points or more)": 2.8, "the largest principal strain of any cell against the perfect crystal, at equal volumes, % (unsure by up to 2 points)": 2.0, "rms move of the atoms from their sites, Å": 0.18, "shortest and typical distance from an atom of the first element to the nearest of the second, Å": {"Br–Br": [2.95, 4.52], "Br–Al": [2.49, 2.63], "Al–Al": [2.59, 2.79]}}, "the first cell": {"vectors, Å": [[4.07, -10.098, 10.12], [4.076, -8.173, -12.241], [14.114, 6.027, 0.019]], "atoms, Å": [["Al", 18.31, -4.0, -10.15], ["Al", 18.4, -6.04, -8.05], ["Al", 18.22, -8.17, -6.23], ["Al", 16.2, -12.29, -4.11], ["Al", 18.21, -10.22, -4.16], ["Al", 20.2, -8.18, -4.14], ["Al", 16.1, -14.13, -1.97], ["Al", 18.22, -12.22, -2.13], ["Al", 20.22, -10.19, -2.1], ["Al", 12.19, -6.16, -10.16], ["Al", 14.12, -4.06, -10.18], ["Al", 16.18, -2.14, -10.21], ["Al", 10.18, -10.23, -8.08], ["Al", 12.17, -8.2, -8.1], ["Al", 14.13, -6.16, -8.13], ["Al", 16.15, -4.02, -8.08], ["Al", 10.21, -12.26, -6.09], ["Al", 12.16, -10.25, -6.11], ["Al", 14.15, -8.23, -6.12], ["Al", 16.2, -6.17, -6.21], ["Al", 18.14, -4.08, -6.04], ["Al", 10.15, -14.23, -4.11], ["Al", 12.2, -12.23, -4.1], ["Al", 14.19, -10.22, -4.11], ["Al", 16.2, -8.2, -4.16], ["Al", 18.2, -6.17, -4.15], ["Al", 10.15, -16.2, -2.09], ["Al", 12.14, -14.22, -2.08], ["Al", 14.15, -12.17, -2.06], ["Al", 16.2, -10.21, -2.11], ["Al", 18.2, -8.18, -2.12], ["Al", 16.2, -12.15, -0.05], ["Al", 18.23, -10.17, -0.08], ["Al", 20.2, -8.13, -0.08], ["Al", 6.0, -7.93, -10.07], ["Al", 8.07, -6.01, -10.09], ["Al", 10.09, -4.05, -10.11], ["Al", 5.98, -9.93, -7.96], ["Al", 8.09, -8.06, -8.08], ["Al", 10.15, -6.09, -8.12], ["Al", 12.14, -4.11, -8.16], ["Al", 14.13, -2.06, -8.17], ["Al", 16.13, -0.03, -8.13], ["Al", 6.17, -12.17, -6.14], ["Al", 8.13, -10.18, -6.14], ["Al", 10.14, -8.17, -6.11], ["Al", 12.16, -6.16, -6.12], ["Al", 14.13, -4.14, -6.15], ["Al", 16.12, -2.05, -6.09], ["Al", 8.14, -12.21, -4.12], ["Al", 10.13, -10.19, -4.11], ["Al", 12.16, -8.2, -4.11], ["Al", 14.19, -6.19, -4.15], ["Al", 16.15, -4.15, -4.12], ["Al", 8.12, -14.2, -2.11], ["Al", 10.15, -12.19, -2.08], ["Al", 12.15, -10.18, -2.09], ["Al", 14.18, -8.18, -2.11], ["Al", 16.18, -6.18, -2.12], ["Al", 18.2, -4.16, -2.09], ["Al", 8.07, -16.14, -0.05], ["Al", 10.12, -14.16, -0.05], ["Al", 12.14, -12.17, -0.05], ["Al", 14.16, -10.15, -0.08], ["Al", 16.18, -8.17, -0.09], ["Al", 18.19, -6.14, -0.08], ["Al", 14.19, -12.15, 1.95], ["Al", 16.18, -10.13, 1.95], ["Al", 18.18, -8.11, 1.93], ["Al", 3.99, -8.01, -8.11], ["Al", 6.01, -6.02, -8.09], ["Al", 8.09, -4.08, -8.15], ["Al", 6.07, -8.04, -6.05], ["Al", 8.11, -6.12, -6.12], ["Al", 10.13, -4.13, -6.14], ["Al", 12.12, -2.11, -6.16], ["Al", 14.07, -0.05, -6.21], ["Al", 6.09, -10.16, -4.13], ["Al", 8.11, -8.16, -4.11], ["Al", 10.12, -6.17, -4.1], ["Al", 12.13, -4.18, -4.13], ["Al", 14.08, -2.2, -4.14], ["Al", 6.11, -12.19, -2.13], ["Al", 8.12, -10.18, -2.1], ["Al", 10.14, -8.18, -2.08], ["Al", 12.14, -6.17, -2.1], ["Al", 14.14, -4.21, -2.1], ["Al", 16.17, -2.22, -2.07], ["Al", 8.11, -12.16, -0.07], ["Al", 10.12, -10.17, -0.05], ["Al", 12.15, -8.16, -0.07], ["Al", 14.15, -6.15, -0.07], ["Al", 16.16, -4.17, -0.08], ["Al", 8.12, -14.11, 1.96], ["Al", 10.14, -12.14, 1.98], ["Al", 12.15, -10.15, 1.97], ["Al", 14.14, -8.13, 1.95], ["Al", 16.14, -6.12, 1.94], ["Al", 18.16, -4.11, 1.95], ["Al", 14.19, -10.15, 3.97], ["Al", 16.14, -8.1, 3.94], ["Al", 18.15, -6.07, 3.96], ["Al", 4.04, -6.03, -6.1], ["Al", 6.13, -4.09, -6.16], ["Al", 8.16, -2.07, -6.17], ["Al", 4.06, -8.12, -4.08], ["Al", 6.07, -6.11, -4.1], ["Al", 8.16, -4.15, -4.1], ["Al", 10.14, -2.14, -4.14], ["Al", 12.17, -0.09, -4.17], ["Al", 13.95, 2.1, -4.15], ["Al", 6.11, -8.17, -2.09], ["Al", 8.13, -6.17, -2.09], ["Al", 10.1, -4.13, -2.08], ["Al", 12.1, -2.22, -2.08], ["Al", 13.97, -0.23, -2.04], ["Al", 6.1, -10.15, -0.09], ["Al", 8.11, -8.16, -0.06], ["Al", 10.13, -6.18, -0.05], ["Al", 12.1, -4.15, -0.03], ["Al", 14.12, -2.24, -0.1], ["Al", 16.15, -0.14, -0.19], ["Al", 6.09, -12.12, 1.93], ["Al", 8.1, -10.13, 1.97], ["Al", 10.15, -8.15, 1.97], ["Al", 12.12, -6.13, 1.98], ["Al", 14.12, -4.11, 1.98], ["Al", 16.17, -2.12, 1.94], ["Al", 8.14, -12.1, 4.0], ["Al", 10.13, -10.14, 4.03], ["Al", 12.14, -8.14, 4.02], ["Al", 14.13, -6.1, 3.98], ["Al", 16.14, -4.05, 3.97], ["Al", 14.21, -8.14, 5.96], ["Al", 16.13, -6.02, 5.97], ["Al", 18.15, -4.05, 6.02], ["Al", 6.1, -14.09, 3.88], ["Al", 4.15, -4.03, -4.15], ["Al", 6.26, -2.17, -4.23], ["Al", 8.1, -0.07, -4.11], ["Al", 4.16, -6.12, -2.04], ["Al", 6.21, -4.17, -2.07], ["Al", 8.08, -2.04, -2.04], ["Al", 10.2, -0.2, -2.2], ["Al", 12.06, 1.97, -2.06], ["Al", 14.09, 4.01, -2.12], ["Al", 4.07, -8.16, -0.07], ["Al", 6.12, -6.18, -0.05], ["Al", 8.18, -4.19, -0.02], ["Al", 10.02, -2.11, -0.03], ["Al", 12.01, -0.2, -0.1], ["Al", 14.15, 1.87, -0.31], ["Al", 6.06, -8.12, 1.96], ["Al", 8.13, -6.15, 1.99], ["Al", 10.1, -4.11, 2.03], ["Al", 12.05, -2.09, 2.0], ["Al", 14.13, -0.31, 1.84], ["Al", 6.03, -10.1, 3.95], ["Al", 8.11, -8.07, 3.96], ["Al", 10.12, -6.1, 4.03], ["Al", 12.13, -4.09, 4.04], ["Al", 14.12, -2.04, 4.01], ["Al", 16.13, -0.01, 3.98], ["Al", 6.04, -12.15, 5.95], ["Al", 7.98, -9.96, 5.88], ["Al", 10.12, -8.09, 6.03], ["Al", 12.14, -6.1, 6.05], ["Al", 14.14, -4.02, 6.02], ["Al", 16.13, -2.02, 6.03], ["Al", 14.25, -5.95, 8.0], ["Al", 16.2, -4.01, 8.08], ["Al", 2.25, -3.81, -2.02], ["Al", 6.36, 0.35, -1.98], ["Al", 4.11, -4.17, -0.08], ["Al", 6.16, -2.35, 0.09], ["Al", 7.87, -0.24, 0.21], ["Al", 10.41, 1.99, 0.36], ["Al", 12.15, 4.09, -0.07], ["Al", 4.01, -6.1, 1.96], ["Al", 6.14, -4.23, 2.06], ["Al", 8.02, -2.16, 2.13], ["Al", 9.98, -0.15, 2.04], ["Al", 4.02, -8.08, 3.99], ["Al", 6.1, -6.15, 4.05], ["Al", 8.09, -4.13, 4.1], ["Al", 10.08, -2.13, 4.1], ["Al", 12.03, -0.14, 4.13], ["Al", 6.02, -8.07, 6.04], ["Al", 8.1, -6.13, 6.11], ["Al", 10.11, -4.1, 6.1], ["Al", 12.11, -2.09, 6.11], ["Al", 5.99, -10.04, 8.02], ["Al", 8.09, -8.08, 8.1], ["Al", 10.1, -6.08, 8.14], ["Al", 1.85, -2.01, -0.07], ["Al", 5.97, 2.07, 0.18], ["Al", 15.86, 1.75, 1.82], ["Al", 10.15, -8.15, -9.97], ["Al", 4.18, -4.25, 4.25], ["Al", 4.04, -6.13, 6.13], ["Al", 4.04, -8.05, 8.1], ["Al", 8.16, -18.18, -2.12], ["Br", 15.9, 0.26, -3.81], ["Br", 8.62, 1.98, -1.48], ["Br", 4.62, -1.48, -2.34], ["Br", 12.47, 1.89, 2.23], ["Br", 4.12, -0.43, 0.45], ["Br", 3.55, -2.6, 2.48]]}, "notes_on_the_results": {"doubts": ["In the relaxation up to 6 of a cell's atoms on sites moved by over 0.6 Å, so many of its defects may have changed their form, and the name says only how they began."]}, "run_times": ["relaxations with the learned potential PET-MAD, and not DFT, 4 runs (208 atoms): 49 to 128 s each on 4 vCPUs (AMD EPYC, Intel Xeon).", "PBEsol relaxation, in VASP, 4 runs (208 atoms): 243 to 1,858 s each on 32 vCPUs (AMD EPYC, Intel Xeon).", "r²SCAN single point with optical matrix elements, in VASP, 6 runs (208 atoms): 614 to 1,549 s each on 32 vCPUs (AMD EPYC, Intel Xeon).", "PBEsol single point with optical matrix elements, in VASP, 6 runs (208 atoms): 307 to 774 s each on 32 vCPUs (AMD EPYC, Intel Xeon).", "LDA single point with optical matrix elements, in VASP, 6 runs (208 atoms): 200 to 2,156 s each on 32 vCPUs (AMD EPYC)."]}